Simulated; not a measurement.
{"formula": "TlTiF4", "space_group": "C2/c", "property": "relaxed structure and formation energy", "method": {"name": "r²SCAN+U (U = 1.4 eV on Ti)", "program": "our DFT code", "known_error": "On oxides and halides with a U in our tests, it missed measured formation enthalpies by 0.03 eV per atom and volumes by 1% on average. Its competing phases and elements may have used any of our builds. Put on one zero, their energies agreed within 0.13 meV per atom in nine of ten, but about one magnetic run in fifty ended in another state."}, "notes": ["The values with spin–orbit coupling rest on a further run, with no atom moved and the spins started along c. All the others leave it out. In our tests on six compounds, our DFT code and VASP differed by 0.01 eV per atom on average in the coupling's effect on the formation energy.", "The hull is built from a list of measured and predicted phases of these elements, in the same method. Most of those were relaxed by a learned potential and then loosely by DFT, which in a few left the potential's cell as it was.", "The energies of the metals with a U, and of O₂, F₂ and Cl₂, each have a shift that is fitted to measured formation enthalpies.", "In our tests on fluorides of Cr and Co, the method favoured the metal's higher valence by about 0.2 eV per metal atom, which bears on the energy above the hull.", "A label such as F1 counts that element's sites, in the structure's order.", "The formation energy is relative to hcp Tl, Ti's fitted energy and F₂'s fitted energy.", "Our list of phases has no other structure of this formula, so none was compared.", "In our tests on five chlorides and bromides, the gap in r²SCAN with a U was up to 1.5 eV too narrow. We have tested no fluoride, whose gap may be several eV too narrow.", "With spin–orbit coupling a gap in r²SCAN+U is usually too narrow, so it needn't be nearer the real one than the gap without.", "r²SCAN+U can choose the wrong magnetic order, or give one to a crystal that really has none.", "A U can give moments to a compound with one d electron that really has none, as it does the metal SrVO₃, and VO₂, whose ions really pair."], "caution": "Some of these results are doubtful; see the notes after them.", "structure": {"cell": {"a": 13.408, "b": 5.304, "c": 5.552, "beta": 109.39}, "sites": [["Tl", "4e", 0, 0.2226, 0.25], ["Ti", "4c", 0.25, 0.25, 0], ["F", "8f", 0.1086, 0.367, 0.9207], ["F", "8f", 0.2082, 0.0545, 0.6669]], "relaxed_in": "r²SCAN+U (U = 1.4 eV on Ti)", "before_relaxation": {"source": "a calculated one, made by putting other elements into a structure from the Materials Project or the Crystallography Open Database and relaxing it with the learned potential PET-OMat", "space_group": "C2/c", "cell": {"a": 14.094, "b": 5.522, "c": 5.528, "beta": 111.78}, "sites": [["Tl", "4e", 0, 0.2395, 0.25], ["Ti", "4c", 0.25, 0.25, 0], ["F", "8f", 0.1094, 0.3503, 0.8854], ["F", "8f", 0.2146, 0.0336, 0.6834]]}}, "values": {"formation_energy_eV_per_atom": -3.155, "energy_above_hull_meV_per_atom": 0, "band_gap_eV": 2.16, "gap_is_direct": false, "least_direct_gap_eV": 2.2, "density_g_per_cm3": 5.85, "volume_Å3_per_atom": 15.52, "magnetic_order": "antiferromagnetic", "kind_of_order_is_decided_in_this_method": true, "net_moment_μB_per_formula_unit": 0.0, "formation_energy_with_spin_orbit_eV_per_atom": -3.122, "band_gap_with_spin_orbit_eV": 2.0, "dimensions_of_bonding": 3, "is_polar": false, "nearest_neighbours_Å": {"Ti–F": 1.9, "Tl–F": 2.62}, "neighbours": {"Tl": "6 F (2 at 2.62, 2 at 2.80 and 2 at 3.11 Å) [2 more F at 3.32 Å]", "Ti": "6 F (2 at 1.90 and 4 at 2.03 Å) [TiF₆ octahedron]", "F1": "1 Ti at 1.90 Å and 2 Tl at 2.62 and 2.80 Å", "F2": "2 Ti at 2.03 Å (142° apart) and 1 Tl at 3.11 Å"}, "shortest_distances_of_other_pairs_Å": {"Tl–Tl": 3.64, "Ti–Ti": 3.84}, "lowest_mixture_of_other_formulas": [{"formula": "Tl2TiF6", "space_group": "P-3m1", "share_of_atoms": 0.5, "formation_energy_eV_per_atom": -2.98, "structure_is_from": "the Materials Project"}, {"formula": "TiF3", "space_group": "C2/c", "share_of_atoms": 0.444, "formation_energy_eV_per_atom": -3.682, "structure_is_from": "the Materials Project"}, {"formula": "Tl", "share_of_atoms": 0.056}], "energy_above_that_mixture_meV_per_atom": -28}, "notes_on_the_results": {"notes": ["DFT reaches this structure both by itself and after a learned potential has taken the relaxation's first steps. No distortion of lower symmetry was looked for, except any that an order of spins or orbitals brings, so the crystal may be unstable against one.", "Through its 6 F, Tl shares edges with 2 Tl, and corners with 8 Ti. Through its 6 F, Ti shares corners with 8 Tl and 4 Ti (Ti–F–Ti 142°).", "The relaxed crystal is itself among the listed phases, one from our own calculations.", "Occupations of the d shells' natural orbitals, out of 1 for each spin, with U = 1.4 eV on Ti: Ti, majority 0.99, 0.21, 0.15, 0.10 × 2 and minority 0.19, 0.15, 0.09 × 2, 0.06.", "The electrons with a U may settle in several states, and this is the lowest that a search found in this cell.", "The band gap is indirect, from the zone-boundary point k = (0, 0, 0.5) to a point near k = (0.29, 0.39, 0.36). The least direct gap lies at a point near k = (0.3, 0.38, 0.37). Here k is in the reciprocal axes of the conventional cell."]}, "run_times": {"relaxation_and_ground_state": ["The learned potential PET-MAD, first guess at the structure, which DFT may not use (12 atoms): 10 s on 4 vCPUs (Intel Xeon).", "Our DFT code, r²SCAN+U single point, 15 runs: from 7 s (12 atoms, 48 k-points, light settings) to 24 s (24 atoms, 24 k-points, spin-polarised, light settings) on 4 vCPUs (Intel Xeon), summing to 4.5 min.", "Our DFT code, r²SCAN+U single point, 5 runs (24 atoms, spin-polarised, light settings): from 8 s (32 k-points) to 17 s (30 k-points) on 16 vCPUs, summing to 60 s.", "Our DFT code, r²SCAN+U search for the lowest filling of the orbitals, 3 runs (12 atoms, 15 k-points, spin-polarised, light settings): 16 s to 2.5 min each on 4 vCPUs (Intel Xeon), summing to 4.8 min.", "Our DFT code, r²SCAN+U relaxation, 4 runs (12 atoms, spin-polarised): from 10 s (32 k-points, 6 steps) to 28 s (200 k-points, 5 steps) on 16 vCPUs (Intel Xeon), summing to 76 s.", "Our DFT code, r²SCAN+U single point with band energies, 3 runs (12 atoms, 200 k-points, spin-polarised): from 17 s (bands at 60 k-points) to 31 s (bands at 150 k-points) on 16 vCPUs (Intel Xeon), summing to 73 s.", "Our DFT code, r²SCAN+U single point with band energies (12 atoms, 32 k-points, bands at 16 k-points, spin-polarised): 19 s on 4 vCPUs (Intel Xeon).", "Our DFT code, r²SCAN+U+SOC single point with band energies, 2 runs (12 atoms, 32 k-points): 14 s (bands at 16 k-points) and 19 s (with a search for the band edges over many further k-points) on 16 vCPUs (Intel Xeon).", "Together these used 1.7 vCPU-hours."]}}